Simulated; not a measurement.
{"formula": "VW2Mo3", "space_group": "Cmmm", "property": "orbital make-up of the electronic states", "method": {"name": "r²SCAN, with Löwdin's projections of the states", "program": "our DFT code", "known_error": "In our tests on 61 crystals, our DFT code and VASP agreed within 0.05 eV on a centre and 1 point on a share nine times in ten, but another choice of orbitals often changes a share by 10 to 60% of itself, and typically moves a centre by 0.1 eV, or by 0.3 for an early metal's d and 0.7 for a metal's p."}, "notes": ["Our DFT code projects the states on free atoms' orbitals, made orthogonal by Löwdin's method, and our own script averages over energy, so counts and shares are approximate.", "A shell's centre is the mean energy of the middle 80% of its filled states, over all its element's atoms, and its marks are the means around their 10% and 90% points. Its count includes its share of the bonds, so a formally empty shell has one too.", "Energies are from the Fermi level, and states are counted down to −17 eV. A shell may have gaps between its marks, so its centre is a mean and needn't be a level. Weight in a distant band can pull a mark far out, and the centre too.", "Densities of states are of both spins, and are converged to about 5%, except beside narrow peaks and in dips. Those at the Fermi level are averaged over about 0.1 eV, so beside a steep edge they take in its tail.", "The rest of the states lies in shells that aren't named, such as most elements' outer s, or in no orbital, as between the atoms. Most metals' empty p shells aren't projected on, so their neighbours' counts and shares take in part of that weight.", "These states are calculated without spin–orbit coupling, which would split W 5d."], "values": {"filled_shells": {"V 3d": {"electrons_per_atom": 3.8, "centre_eV": -1.94, "lower_mark_eV": -4.1, "upper_mark_eV": -0.6}, "W 5d": {"electrons_per_atom": 4.9, "centre_eV": -2.82, "lower_mark_eV": -4.7, "upper_mark_eV": -1.1}, "Mo 4d": {"electrons_per_atom": 5.2, "centre_eV": -2.85, "lower_mark_eV": -4.8, "upper_mark_eV": -1.1}}, "states_at_the_fermi_level_per_eV_per_atom": 0.45, "mean_states_per_eV_per_atom_in_ranges_from_the_fermi_level": {"−1.5 to 0 eV": 0.84, "−0.3 to 0 eV": 0.41, "0 to 0.3 eV": 0.46, "0 to 1.5 eV": 0.76}, "shares_at_the_fermi_level_percent": {"Mo 4d": 38, "V 3d": 23, "W 5d": 22, "the rest": 17}, "states_at_the_fermi_level_per_eV_per_atom_of_its_element": {"V 3d": 0.61, "W 5d": 0.3, "Mo 4d": 0.34}}, "structure": {"cell": {"a": 4.429, "b": 9.386, "c": 4.421}, "sites": [["V", "2a", 0, 0, 0], ["W", "4i", 0, 0.3337, 0], ["Mo", "2c", 0.5, 0, 0.5], ["Mo", "4j", 0, 0.1653, 0.5]], "relaxed_in": "r²SCAN", "starting_structure": "a calculated one from the Alexandria database"}, "ground_state": {"method": "r²SCAN", "program": "our DFT code", "energy_above_hull_meV_per_atom": 8, "magnetic_order": "none"}, "notes_on_the_results": {"notes": ["Within 1.5 eV of the Fermi level the density of states, per eV and atom and averaged over about 0.1 eV, is highest (1.52) at the lower end of that range. Within 1.5 eV of the Fermi level it is lowest (0.40) at −0.20 eV."]}, "run_times": {"this_property": ["Our DFT code, r²SCAN single point with density of states (6 atoms, 648 k-points, 3,840-point k-mesh for the density of states): 19 s on 16 vCPUs (AMD EPYC)."]}}